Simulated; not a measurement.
{"material": "amorphous Mg₀.₈Al₀.₂O₁.₁ on Ge", "family": "amorphous insulators on silicon, germanium and other cubic channels", "design": {"channel": "Ge", "host": "Mg", "guest": "Al", "share": 0.2, "nitrogen": 0}, "what": "one cell of amorphous Mg₀.₈Al₀.₂O₁.₁", "formula": "Al12Mg48O66", "method": "Quenched from the melt with the learned potential PET-MAD, which also gave the vibrations, and relaxed with its cell in r²SCAN (our DFT code). The gap with vibrations is from one snapshot, so its difference from the gap at rest is noisy. A gap is at Γ. It passes over one filled level for every 20 anions, and up to as many empty ones that are spread over fewer than ten atoms. The optical permittivity is from r²SCAN in VASP.", "check_against_measurements": {"summary": "This method failed its check, against internal photoemission from one group on 12 channels and photoemission from seven groups on silicon. Between channels, a change in the insulator's conduction edge over the channel's valence edge was 0.68 eV off (root mean square), where 0.5 was allowed and predicting no change gives 0.70. A change of insulator was 0.69 eV off for electrons, against 0.64, and 0.87 for holes, against 0.92. Without silica, both were about twice as far off as predicting no change. Against internal photoemission, the conduction edges of insulators other than silica lay 0.5 eV too low on silicon, on average, and 0.5 eV too high on germanium. Barriers for holes were 0.7 eV too high on average, and Al₂O₃'s and HfO₂'s on silicon 0.9 to 2.3 eV too high. Nine of the alloy channels weren't compared, SiGe among them. The channel's gap, which the barrier for electrons subtracts, is unchecked, as are the density, the permittivity and the bonds.", "properties": {}}, "caveats": ["By our own rule, a cell is partly crystallised if its cations' strongest Bragg peak is over half a perfect crystal's. Glassy ones have 0.15 to 0.4 of it, and some lie between.", "The hybrid's gaps of these glasses can miss those of real films by about 2 eV either way. Silica's is 9.9 eV against a measured 8.9 (Afanas'ev and Stesmans, 2000)."], "quench_ps": 14.4, "partly_crystallised": false, "density_g_cm3": 2.804, "optical_permittivity_zz": 2.779, "gap_ev": {"r2scan": 3.385, "hse06": 4.378, "dielectric_dependent_pbe0": 6.142, "dielectric_dependent_pbe0_with_vibrations": 5.611}, "cations": {"Al": {"anions_around": 4.083, "median_bond_angstrom": 1.765}, "Mg": {"anions_around": 4.354, "median_bond_angstrom": 2.002}}, "largest_force_left_ev_angstrom": 0.046, "structure_from_learned_potential": {"lattice_angstrom": [[11.419, 0.0, 0.0], [0.0, 11.419, 0.0], [0.0, 0.0, 11.419]], "sites_fractional": [["Mg", 0.9354, 0.6294, 0.1031], ["O", 0.8349, 0.1676, 0.2375], ["O", 0.5772, 0.2172, 0.5068], ["O", 0.013, 0.23, 0.968], ["O", 0.5014, 0.2253, 0.7446], ["Mg", 0.2864, 0.94, 0.0295], ["Mg", 0.2743, 0.4761, 0.6742], ["Mg", 0.6134, 0.3095, 0.646], ["O", 0.5867, 0.4711, 0.9215], ["Al", 0.0136, 0.0302, 0.707], ["Mg", 0.6091, 0.2892, 0.8794], ["O", 0.7067, 0.018, 0.3641], ["O", 0.5622, 0.7391, 0.5697], ["Mg", 0.2083, 0.6473, 0.0155], ["O", 0.1257, 0.0339, 0.3629], ["Al", 0.9383, 0.2484, 0.5757], ["Mg", 0.0383, 0.5577, 0.8011], ["O", 0.8704, 0.144, 0.4853], ["Mg", 0.9777, 0.148, 0.3399], ["Al", 0.1678, 0.2986, 0.3742], ["Al", 0.2839, 0.4257, 0.9378], ["Al", 0.3516, 0.2497, 0.7582], ["O", 0.9568, 0.8046, 0.0065], ["Mg", 0.6006, 0.4562, 0.3187], ["Mg", 0.0464, 0.4642, 0.5107], ["O", 0.235, 0.7955, 0.9305], ["O", 0.0697, 0.2791, 0.4956], ["Mg", 0.8148, 0.3294, 0.177], ["Mg", 0.4062, 0.3318, 0.232], ["O", 0.0394, 0.8224, 0.2974], ["Al", 0.5111, 0.54, 0.806], ["O", 0.8153, 0.0723, 0.8642], ["Mg", 0.6695, 0.744, 0.4049], ["O", 0.3656, 0.4881, 0.8217], ["O", 0.5434, 0.8124, 0.3114], ["O", 0.2511, 0.901, 0.1985], ["O", 0.5646, 0.7752, 0.0807], ["Mg", 0.5104, 0.4808, 0.0796], ["Mg", 0.0865, 0.1641, 0.1082], ["Mg", 0.5458, 0.9848, 0.3065], ["Mg", 0.7976, 0.9739, 0.5076], ["O", 0.4384, 0.4155, 0.378], ["Mg", 0.4601, 0.0585, 0.8406], ["Mg", 0.8604, 0.2377, 0.87], ["Mg", 0.5907, 0.838, 0.7179], ["O", 0.2194, 0.0954, 0.0219], ["O", 0.9115, 0.4529, 0.8584], ["O", 0.9943, 0.1861, 0.7057], ["O", 0.1498, 0.5046, 0.9332], ["O", 0.8217, 0.7994, 0.4644], ["O", 0.1308, 0.014, 0.6079], ["O", 0.7429, 0.2966, 0.0115], ["Mg", 0.0569, 0.4936, 0.2526], ["Mg", 0.8381, 0.7371, 0.8899], ["O", 0.49, 0.6952, 0.7997], ["O", 0.1135, 0.5294, 0.6526], ["O", 0.4279, 0.9965, 0.4295], ["O", 0.2778, 0.8218, 0.5627], ["Mg", 0.6989, 0.6853, 0.1355], ["O", 0.9357, 0.4514, 0.1309], ["Mg", 0.2266, 0.7296, 0.2241], ["O", 0.3255, 0.595, 0.5706], ["Mg", 0.5983, 0.213, 0.0969], ["Mg", 0.6084, 0.9331, 0.0384], ["Mg", 0.349, 0.2034, 0.0409], ["O", 0.3601, 0.6746, 0.0944], ["Mg", 0.1463, 0.1473, 0.877], ["Mg", 0.5321, 0.0516, 0.5695], ["O", 0.0117, 0.0101, 0.1444], ["Al", 0.4747, 0.7109, 0.2032], ["O", 0.6719, 0.5711, 0.444], ["O", 0.0364, 0.7525, 0.515], ["O", 0.7787, 0.6204, 0.6644], ["O", 0.0536, 0.9939, 0.8505], ["O", 0.4476, 0.9387, 0.9602], ["O", 0.8421, 0.7133, 0.239], ["O", 0.751, 0.3645, 0.3366], ["Mg", 0.8175, 0.4827, 0.4322], ["O", 0.7858, 0.945, 0.1034], ["Mg", 0.289, 0.9602, 0.6675], ["Mg", 0.433, 0.7663, 0.9552], ["Mg", 0.8191, 0.457, 0.7135], ["Mg", 0.9178, 0.9952, 0.9841], ["O", 0.7897, 0.6243, 0.0071], ["O", 0.5718, 0.4889, 0.6695], ["O", 0.1788, 0.453, 0.3759], ["Al", 0.6428, 0.6043, 0.5914], ["Mg", 0.7633, 0.4652, 0.9607], ["O", 0.1077, 0.628, 0.1544], ["Al", 0.7754, 0.9753, 0.7559], ["O", 0.283, 0.1119, 0.748], ["O", 0.3671, 0.1731, 0.2077], ["Al", 0.939, 0.7252, 0.3806], ["O", 0.4562, 0.9475, 0.6992], ["O", 0.898, 0.9397, 0.6609], ["O", 0.8869, 0.3949, 0.5687], ["Al", 0.1119, 0.9458, 0.2392], ["Mg", 0.1911, 0.1823, 0.5868], ["O", 0.5661, 0.3527, 0.179], ["Mg", 0.4078, 0.8215, 0.4292], ["O", 0.2647, 0.286, 0.8818], ["O", 0.2789, 0.2115, 0.432], ["Mg", 0.3051, 0.077, 0.3305], ["O", 0.3541, 0.6904, 0.3265], ["Mg", 0.0752, 0.8267, 0.8832], ["Mg", 0.4185, 0.2902, 0.4891], ["Mg", 0.914, 0.8523, 0.1648], ["Mg", 0.1201, 0.9004, 0.4821], ["Mg", 0.7238, 0.2042, 0.3996], ["Mg", 0.0147, 0.3986, 0.9874], ["O", 0.737, 0.3129, 0.7609], ["Mg", 0.9001, 0.7535, 0.6296], ["O", 0.7231, 0.8493, 0.8273], ["O", 0.9617, 0.5647, 0.3898], ["Mg", 0.3329, 0.5416, 0.4082], ["Al", 0.7494, 0.044, 0.2143], ["O", 0.6039, 0.0593, 0.1637], ["O", 0.678, 0.9889, 0.6363], ["O", 0.3067, 0.3184, 0.6295], ["Mg", 0.1721, 0.6794, 0.5819], ["O", 0.3512, 0.4002, 0.0726], ["O", 0.0842, 0.2596, 0.2526], ["O", 0.5715, 0.5868, 0.2055], ["O", 0.5005, 0.1849, 0.9629], ["O", 0.9829, 0.7184, 0.7835], ["Mg", 0.4049, 0.7228, 0.6479]]}, "structure_after_r2scan": {"lattice_angstrom": [[11.331, -0.145, 0.088], [-0.145, 11.5, 0.121], [0.088, 0.121, 11.577]], "sites_fractional": [["Mg", 0.9221, 0.6303, 0.1079], ["O", 0.7986, 0.1841, 0.2414], ["O", 0.5778, 0.2253, 0.5151], ["O", 0.0038, 0.2255, 0.9676], ["O", 0.5, 0.2356, 0.7617], ["Mg", 0.2779, 0.9441, 0.0263], ["Mg", 0.2706, 0.4593, 0.6716], ["Mg", 0.6072, 0.3203, 0.6572], ["O", 0.5823, 0.4696, 0.9188], ["Al", 0.0251, 0.0317, 0.7018], ["Mg", 0.608, 0.2873, 0.8968], ["O", 0.7485, 0.9645, 0.3348], ["O", 0.5523, 0.7383, 0.5785], ["Mg", 0.2028, 0.6516, 0.0165], ["O", 0.167, 0.0077, 0.3816], ["Al", 0.9405, 0.2458, 0.5628], ["Mg", 0.0436, 0.5574, 0.8048], ["O", 0.8662, 0.1487, 0.4713], ["Mg", 0.9499, 0.1488, 0.3161], ["Al", 0.1649, 0.2961, 0.3638], ["Al", 0.2803, 0.4301, 0.935], ["Al", 0.3475, 0.2394, 0.7677], ["O", 0.9446, 0.8232, 0.0021], ["Mg", 0.5992, 0.4693, 0.3187], ["Mg", 0.0511, 0.4618, 0.5065], ["O", 0.233, 0.7997, 0.9241], ["O", 0.0742, 0.2846, 0.4889], ["Mg", 0.7798, 0.3424, 0.17], ["Mg", 0.3985, 0.3458, 0.2348], ["O", 0.0358, 0.8119, 0.291], ["Al", 0.5105, 0.5403, 0.8065], ["O", 0.8072, 0.078, 0.8336], ["Mg", 0.7132, 0.7414, 0.3584], ["O", 0.3595, 0.4934, 0.8151], ["O", 0.552, 0.7902, 0.3165], ["O", 0.2365, 0.8988, 0.1839], ["O", 0.5582, 0.7803, 0.0824], ["Mg", 0.5148, 0.4707, 0.0748], ["Mg", 0.0699, 0.1581, 0.1101], ["Mg", 0.5731, 0.9539, 0.3262], ["Mg", 0.8157, 0.9631, 0.4904], ["O", 0.4382, 0.4223, 0.3783], ["Mg", 0.4657, 0.0655, 0.8522], ["Mg", 0.8516, 0.2418, 0.8704], ["Mg", 0.5889, 0.8383, 0.7153], ["O", 0.2057, 0.0969, 0.033], ["O", 0.9166, 0.4509, 0.852], ["O", 0.007, 0.1831, 0.6845], ["O", 0.1472, 0.5064, 0.9382], ["O", 0.8408, 0.7867, 0.4672], ["O", 0.1592, 0.0162, 0.6249], ["O", 0.7507, 0.3078, 0.0018], ["Mg", 0.0511, 0.4984, 0.2484], ["Mg", 0.8413, 0.7389, 0.885], ["O", 0.4911, 0.6949, 0.8099], ["O", 0.1101, 0.5206, 0.6543], ["O", 0.4477, 0.9866, 0.4346], ["O", 0.2925, 0.8124, 0.5993], ["Mg", 0.6859, 0.6804, 0.1128], ["O", 0.9275, 0.4532, 0.1347], ["Mg", 0.2181, 0.7331, 0.2234], ["O", 0.3218, 0.5826, 0.5671], ["Mg", 0.5411, 0.1921, 0.1385], ["Mg", 0.5917, 0.942, 0.0526], ["Mg", 0.3346, 0.2103, 0.0397], ["O", 0.3496, 0.6813, 0.0998], ["Mg", 0.1416, 0.1454, 0.8853], ["Mg", 0.5389, 0.0538, 0.5727], ["O", 0.9947, 0.0238, 0.2001], ["Al", 0.4682, 0.7087, 0.2052], ["O", 0.6721, 0.5836, 0.437], ["O", 0.0593, 0.7586, 0.5248], ["O", 0.786, 0.6127, 0.6496], ["O", 0.0459, 0.9971, 0.8477], ["O", 0.443, 0.9409, 0.9655], ["O", 0.8148, 0.7173, 0.2184], ["O", 0.7487, 0.3855, 0.3374], ["Mg", 0.8181, 0.4957, 0.436], ["O", 0.7791, 0.9691, 0.0817], ["Mg", 0.3035, 0.9517, 0.7054], ["Mg", 0.4285, 0.7697, 0.9601], ["Mg", 0.8317, 0.4553, 0.7041], ["Mg", 0.8931, 0.99, 0.9524], ["O", 0.7878, 0.6206, 0.9945], ["O", 0.5657, 0.5001, 0.667], ["O", 0.1798, 0.4502, 0.3595], ["Al", 0.6447, 0.6132, 0.5828], ["Mg", 0.7618, 0.4668, 0.9368], ["O", 0.0969, 0.633, 0.1493], ["Al", 0.7808, 0.9771, 0.7279], ["O", 0.2956, 0.0968, 0.7934], ["O", 0.3771, 0.1833, 0.2048], ["Al", 0.9693, 0.7286, 0.4034], ["O", 0.4751, 0.9659, 0.7116], ["O", 0.9127, 0.9438, 0.6446], ["O", 0.887, 0.3893, 0.5595], ["Al", 0.1129, 0.9437, 0.2589], ["Mg", 0.1872, 0.1813, 0.5715], ["O", 0.5708, 0.3507, 0.1825], ["Mg", 0.4328, 0.8008, 0.448], ["O", 0.2578, 0.2907, 0.8825], ["O", 0.2829, 0.2176, 0.4207], ["Mg", 0.3268, 0.0761, 0.3342], ["O", 0.3461, 0.6965, 0.3303], ["Mg", 0.0724, 0.8317, 0.8846], ["Mg", 0.4193, 0.2952, 0.4888], ["Mg", 0.9001, 0.8632, 0.1665], ["Mg", 0.1639, 0.8984, 0.5099], ["Mg", 0.7229, 0.2316, 0.4028], ["Mg", 0.0017, 0.3958, 0.9925], ["O", 0.7332, 0.326, 0.7655], ["Mg", 0.9035, 0.755, 0.6343], ["O", 0.7414, 0.8434, 0.7968], ["O", 0.9711, 0.5724, 0.3936], ["Mg", 0.3274, 0.5432, 0.4045], ["Al", 0.7476, 0.0475, 0.2045], ["O", 0.5924, 0.045, 0.1875], ["O", 0.6887, 0.9833, 0.6078], ["O", 0.3053, 0.2993, 0.6338], ["Mg", 0.1783, 0.6727, 0.597], ["O", 0.3495, 0.4007, 0.068], ["O", 0.0789, 0.2519, 0.2499], ["O", 0.5596, 0.5826, 0.1934], ["O", 0.4966, 0.1811, 0.9799], ["O", 0.9895, 0.7175, 0.7852], ["Mg", 0.405, 0.6959, 0.6607]]}, "run_times": ["r²SCAN and HSE06 on the channel's crystal in our DFT code (8 atoms): 44 s on 16 vCPUs (Intel Xeon).", "melt, quench and vibrations of the glass with PET-MAD, 6 runs (126 atoms): 2,616 to 4,400 s each on 4 vCPUs (AMD EPYC).", "r²SCAN relaxation of the glass in our DFT code, 6 runs (126 atoms): 61 to 354 s each on 16 vCPUs (AMD EPYC, Intel Xeon).", "levels of the glass in our DFT code, once with HSE06 and twice with dielectric-dependent PBE0, 6 runs (126 atoms): 252 to 393 s each on 16 vCPUs (AMD EPYC, Intel Xeon).", "melt and quench of the insulator on the channel with PET-MAD, 10 runs (272 atoms): 838 to 3,652 s each on 16 vCPUs (AMD EPYC, Intel Xeon).", "r²SCAN relaxation of the stack in our DFT code, 10 runs (272 atoms): 237 to 518 s each on 16 vCPUs (AMD EPYC, Intel Xeon)."]}